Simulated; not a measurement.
{"formula": "Sc2Ni3B6", "space_group": "Cmmm", "property": "relaxed structure and formation energy", "method": {"name": "r²SCAN", "program": "dft", "known_error": "On alloys and other crystals with few anions or none in our tests, it missed measured formation enthalpies by 0.05 eV per atom and volumes by 1.5% on average. Its competing phases and elements may have used any of our builds. Put on one zero, their energies agreed within 0.13 meV per atom in nine of ten, but about one magnetic run in fifty ended in another state."}, "notes": ["A learned potential took the relaxation's first steps, and DFT finished it. No distortion of lower symmetry was looked for, except any that an order of spins or orbitals brings, so the crystal may be unstable against one.", "The hull is built from a list of measured and predicted phases of these elements, in the same method. Most of those were relaxed by a learned potential and then loosely by DFT, which in a few left the potential's cell as it was.", "In our tests the cohesive energies of 22 transition metals missed by 0.4 eV per atom on average, and a compound carries its elements' errors in proportion.", "The states at the Fermi level are averaged over about 0.1 eV.", "A label such as Ni1 counts that element's sites, in the structure's order.", "The formation energy is relative to hcp Sc (ferromagnetic in r²SCAN, unlike the real metal; the moments lower that metal by about 40 meV per Sc atom), ferromagnetic fcc Ni and α-rhombohedral B.", "Our list of phases has no other structure of this formula, so none was compared."], "structure": {"cell": {"a": 7.477, "b": 8.464, "c": 3.331}, "sites": [["Sc", "4i", 0, 0.222, 0], ["Ni", "2c", 0.5, 0, 0.5], ["Ni", "4g", 0.2734, 0, 0], ["B", "4h", 0.1117, 0, 0.5], ["B", "8q", 0.2317, 0.3482, 0.5]], "relaxed_in": "r²SCAN", "before_relaxation": {"source": "a calculated one, made by putting other elements into a structure from the Materials Project or the Crystallography Open Database and relaxing it with the learned potential PET-OMat", "space_group": "Cmmm", "cell": {"a": 7.492, "b": 8.491, "c": 3.357}, "sites": [["Sc", "4i", 0, 0.2233, 0], ["Ni", "2c", 0.5, 0, 0.5], ["Ni", "4g", 0.2725, 0, 0], ["B", "4h", 0.1116, 0, 0.5], ["B", "8q", 0.2334, 0.3478, 0.5]]}}, "values": {"formation_energy_eV_per_atom": -0.617, "energy_above_hull_meV_per_atom": 10, "cohesive_energy_eV_per_atom": 6.0, "band_gap_eV": 0.0, "states_at_fermi_level_per_eV_per_atom": 0.4, "unenhanced_sommerfeld_coefficient_mJ_per_K2_per_mol_of_atoms": 0.94, "density_g_per_cm3": 5.21, "volume_Å3_per_atom": 9.58, "magnetic_order": "none", "dimensions_of_bonding": 3, "is_polar": false, "nearest_neighbours_Å": {"B–B": 1.67, "Ni–B": 2.06, "Sc–B": 2.63}, "neighbours": {"Sc": "12 B (4 at 2.63, 4 at 2.65 and 4 at 2.67 Å), 6 Ni (2 at 2.78, 2 at 2.88 and 2 at 2.90 Å) and 2 Sc at 3.33 Å", "Ni1": "4 B at 2.16 Å, 4 Ni at 2.38 Å and 4 Sc at 2.88 Å [2 more B at 2.90 Å]", "Ni2": "6 B (2 at 2.06 and 4 at 2.10 Å), 2 Ni at 2.38 Å and 4 Sc (2 at 2.78 and 2 at 2.90 Å)", "B1": "3 B (1 at 1.67 and 2 at 1.74 Å), 2 Ni at 2.06 Å and 4 Sc at 2.65 Å", "B2": "2 B at 1.69 and 1.74 Å (128° apart), 3 Ni (2 at 2.10 and 1 at 2.16 Å) and 4 Sc (2 at 2.63 and 2 at 2.67 Å)"}, "lowest_mixture_of_other_formulas": [{"formula": "Ni2B", "space_group": "I4/mcm", "share_of_atoms": 0.364, "formation_energy_eV_per_atom": -0.288, "structure_is_from": "the Materials Project"}, {"formula": "ScB2", "space_group": "P6/mmm", "share_of_atoms": 0.364, "formation_energy_eV_per_atom": -0.903, "structure_is_from": "the Materials Project"}, {"formula": "Sc2NiB6", "space_group": "Pbam", "share_of_atoms": 0.273, "formation_energy_eV_per_atom": -0.713, "structure_is_from": "OQMD"}], "energy_above_that_mixture_meV_per_atom": 10}, "notes_on_the_results": {"notes": ["The relaxed crystal is itself among the listed phases, one built by analogy with a form of Lu₂Ni₃B₆.", "No lower state came from starting with parallel or opposed spins."]}, "run_times": {"relaxation_and_ground_state": ["The learned potential PET-OMat, first guess at the structure, which DFT may not use (11 atoms): 13 s on 4 vCPUs (AMD EPYC).", "r²SCAN single point, 9 runs (11 atoms): from 7 s (384 k-points, light settings) to 24 s (882 k-points) on 4 vCPUs, summing to 1.8 min.", "r²SCAN single point, 4 runs (22 atoms, spin-polarised, light settings): from 11 s (150 k-points) to 20 s (192 k-points) on 16 vCPUs (AMD EPYC), summing to 57 s.", "r²SCAN relaxation (11 atoms, 350 k-points, 6 steps): 8 s on 16 vCPUs (AMD EPYC).", "r²SCAN single point with band energies (11 atoms, 432 k-points, bands at 347 k-points): 11 s on 16 vCPUs (AMD EPYC).", "Together these used 28 vCPU-minutes."]}}